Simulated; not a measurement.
{"formula": "CaAgCrF6", "space_group": "P-31c", "property": "refractive index and optical absorption", "method": {"name": "r²SCAN+U by independent particles, moved to HSE06's gap, without excitons, local fields, phonons or spin–orbit coupling", "program": "dft", "known_error": "We have no test on magnets, and in our tests on 54 other crystals with direct gaps over 1.2 eV, it missed the refractive index measured below the gap by 3% on average."}, "notes": ["In a magnet one shift for all transitions is crude, and those within an ion's own shell, which colour many such crystals, are missing.", "The onsets share the error of HSE06's gap. In our tests on 44 magnetic insulators of 3d metals, HSE06 missed the measured gap, mostly an edge of absorption, by 0.7 eV on average, and was usually too wide.", "Coordinates of k are in the reciprocal axes of the conventional cell.", "The remaining notes are on the crystal's structure and ground state.", "In our tests on five chlorides and bromides, the gap in r²SCAN with a U was up to 1.5 eV too narrow. We have tested no fluoride, whose gap may be several eV too narrow.", "r²SCAN+U can choose the wrong magnetic order, or give one to a crystal that really has none."], "caution": "The crystal's structure or ground state is in some doubt; see the notes after the results.", "structure": {"cell": {"a": 5.682, "c": 9.343}, "sites": [["Ag", "2b", 0, 0, 0], ["Ca", "2c", "1/3", "2/3", 0.25], ["Cr", "2d", "2/3", "1/3", 0.25], ["F", "12i", 0.0453, 0.3896, 0.6376]], "relaxed_in": "r²SCAN+U (U = 1 eV on Cr)", "starting_structure": "a calculated one from the Alexandria database"}, "values": {"refractive_index_at_long_wavelengths": 1.53, "electronic_permittivity": 2.35, "refractive_index_at_589_nm": 1.55, "refractive_index_at_589_nm_by_polarisation": {"across c": 1.56, "along c": 1.53}, "birefringence_at_long_wavelengths": 0.028, "birefringence_at_589_nm": 0.029, "abbe_number": 54, "onset_of_direct_absorption_at_1_per_μm_eV": 5.19, "onset_above_band_gap_eV": 0.18, "onset_of_direct_absorption_at_10_per_μm_eV": 5.34, "direct_absorption_at_589_nm_per_μm": 0, "efficiency_of_an_ideal_solar_cell_0.5_μm_thick_by_direct_absorption_percent": 0.0}, "ground_state": {"method": "r²SCAN+U", "program": "dft", "energy_above_hull_meV_per_atom": 50, "magnetic_order": "ferromagnetic", "kind_of_order_is_decided_in_this_method": false}, "notes_on_the_results": {"notes": ["Every transition is moved up by 1.68 eV, which makes the least direct gap 5.07 eV, as in HSE06. The band gap in HSE06 is 5.01 eV, and without phonons nothing is absorbed between the two.", "The transition across r²SCAN+U's least direct gap, at a point near k = (0.62, −0.3, 0.38), is forbidden or nearly so: its Kane energy 2|p|²/m is under 0.01 eV. No transition at that point up to 3.0 eV higher has a mean Kane energy of 1 eV.", "Up to 12 eV, the mean ε₂, smoothed, has 5 peaks, of which the lowest in energy and the most prominent are 0.78 at 5.5 eV, 0.66 at 6.4 eV, 0.67 at 7.1 eV and 3.5 at 9.9 eV.", "The remaining notes are on the crystal's structure and ground state.", "The magnetic order is undecided, since the lowest states are too close to rank with confidence.", "The gap depends on the order: in r²SCAN+U and on the same k-points, another state, with opposed spins and no net moment, has a gap that is 0.22 eV wider."]}, "run_times": {"this_property": ["HSE06 single point with band energies (18 atoms, 32 k-points, bands at 3 k-points, spin-polarised): 63 s on 16 vCPUs (AMD EPYC).", "r²SCAN+U single point with independent-particle optics, 2 runs (18 atoms, 196 k-points, spin-polarised): 44 s (1 k-point for the optics, 49 empty bands) and 7.3 min (76 empty bands) on 16 vCPUs (AMD EPYC).", "Together these used 2.4 vCPU-hours."]}}